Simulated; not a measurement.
{"material": "In", "structure_type": "space group I4/mmm", "space_group": "I4/mmm (139)", "method": "Plane-wave PAW DFT, on a perfect, fully ordered crystal. r²SCAN, PBEsol and RPBE each relaxed it at 0 K within its space group, and searched its primitive cell for a lower electronic or magnetic state. Each keeps its own lattice. The main method is r²SCAN, whose lattice and moments any further method takes, with no such search. Spin–orbit coupling is left out unless it's named. Each film or square line is a flawless single crystal at 295 K, with the bulk's bands, and with walls that are assumed to scatter every electron diffusely. Grain boundaries, liners, surface states and confinement are left out, so the narrowest widths only show that model's limit. It's solved in the relaxation-time approximation, in which each state takes the transport time of the nearest patch of the Fermi surface in the bulk's full Boltzmann solution for scattering by phonons. A mean is over 192 evenly spread orientations, as for long grains in series.", "lab_check": "This model passed its lab check on elemental metals' films. With diffuse faces the main method differed from 16 measured rises in resistivity of thin single-crystal films, of 6 elemental metals and nearly all from one laboratory, by 39% on average (12 too low), where our limit for passing is 50%, and gave about half of the one magnet's. It differed from 12 less certain values by a factor of 1.5 on average. An earlier study of this model missed a stricter limit on more films. Lines are unchecked. No compound has a firm check.", "conventional_cell_by_method": {"r²SCAN": {"a_A": 3.2317, "c_A": 5.0327}, "PBEsol": {"a_A": 3.2234, "c_A": 4.9209}, "RPBE": {"a_A": 3.4027, "c_A": 4.9726}}, "primitive_cell_in_r²SCAN": {"vectors_A": [[-1.6159, 1.6159, 2.5163], [1.6159, -1.6159, 2.5163], [1.6159, 1.6159, -2.5163]], "fractional_sites": [["In", 0.0, 0.0, 0.0]]}, "largest_difference_from_a_fuller_solution_on_the_Cartesian_axes_at_5_to_20_nm_percent": {"r²SCAN": 3.7, "PBEsol": 3.1, "RPBE": 2.4, "r²SCAN with spin–orbit coupling": 3.9}, "widths_nm": [2, 3, 4, 5, 7, 10, 15, 20, 30, 50], "mean_resistivity_uohm_cm": {"r²SCAN": {"bulk": 10.0, "film": [26.8, 21.6, 18.9, 17.2, 15.1, 13.6, 12.3, 11.7, 11.1, 10.7], "line": [47.0, 34.7, 28.5, 24.7, 20.4, 17.1, 14.6, 13.4, 12.2, 11.3]}, "PBEsol": {"bulk": 7.04, "film": [22.9, 18.1, 15.5, 13.9, 12.0, 10.5, 9.34, 8.73, 8.12, 7.66], "line": [43.3, 31.3, 25.2, 21.6, 17.3, 14.1, 11.7, 10.4, 9.21, 8.28]}, "RPBE": {"bulk": 11.3, "film": [29.6, 24.0, 21.0, 19.1, 16.9, 15.2, 13.8, 13.1, 12.5, 12.0], "line": [51.4, 38.1, 31.3, 27.2, 22.6, 19.0, 16.3, 14.9, 13.6, 12.7]}, "r²SCAN with spin–orbit coupling": {"bulk": 10.5, "film": [27.7, 22.4, 19.6, 17.8, 15.7, 14.1, 12.8, 12.2, 11.6, 11.1], "line": [48.2, 35.6, 29.3, 25.5, 21.0, 17.7, 15.2, 13.9, 12.7, 11.8]}}, "least_and_most_of_the_orientations_tried_in_r²SCAN_uohm_cm": {"film": {"5 nm": [15.4, 19.0], "10 nm": [12.8, 14.3], "20 nm": [11.4, 12.0]}, "line": {"5 nm": [21.7, 26.4], "10 nm": [15.9, 17.9], "20 nm": [12.9, 13.7]}}, "by_top_face_in_r²SCAN_uohm_cm": {"(001), with the current along [100]": {"film": {"5 nm": 18.7, "10 nm": 14.2, "20 nm": 11.9}, "line": {"5 nm": 25.5, "10 nm": 17.3, "20 nm": 13.4}}, "(001), with the current at right angles to [100]": {"film": {"5 nm": 18.7, "10 nm": 14.2, "20 nm": 11.9}, "line": {"5 nm": 25.5, "10 nm": 17.3, "20 nm": 13.4}}, "(100), with the current along [010]": {"film": {"5 nm": 15.5, "10 nm": 12.8, "20 nm": 11.4}, "line": {"5 nm": 25.5, "10 nm": 17.3, "20 nm": 13.4}}, "(100), with the current at right angles to [010]": {"film": {"5 nm": 15.8, "10 nm": 13.1, "20 nm": 11.6}, "line": {"5 nm": 22.6, "10 nm": 16.5, "20 nm": 13.2}}, "(110), with the current along [1-11]": {"film": {"5 nm": 18.2, "10 nm": 14.1, "20 nm": 11.9}, "line": {"5 nm": 25.5, "10 nm": 17.3, "20 nm": 13.4}}, "(110), with the current at right angles to [1-11]": {"film": {"5 nm": 18.4, "10 nm": 14.1, "20 nm": 11.9}, "line": {"5 nm": 25.5, "10 nm": 17.3, "20 nm": 13.4}}, "(101), with the current along [010]": {"film": {"5 nm": 16.8, "10 nm": 13.4, "20 nm": 11.6}, "line": {"5 nm": 25.6, "10 nm": 17.4, "20 nm": 13.4}}, "(101), with the current at right angles to [010]": {"film": {"5 nm": 17.9, "10 nm": 13.8, "20 nm": 11.8}, "line": {"5 nm": 24.2, "10 nm": 16.9, "20 nm": 13.2}}, "(111), with the current along [1-10]": {"film": {"5 nm": 17.4, "10 nm": 13.8, "20 nm": 11.8}, "line": {"5 nm": 24.7, "10 nm": 17.4, "20 nm": 13.6}}, "(111), with the current at right angles to [1-10]": {"film": {"5 nm": 17.2, "10 nm": 13.5, "20 nm": 11.7}, "line": {"5 nm": 25.3, "10 nm": 17.3, "20 nm": 13.5}}}, "mean_resistivity_of_a_10_nm_line": {"range_across_methods_as_percent_of_their_mean": 29.0, "over_copper's_in_the_same_functional": {"r²SCAN": 2.11, "PBEsol": 1.76, "RPBE": 2.19, "r²SCAN with spin–orbit coupling": 2.18}}, "mean_resistivity_of_a_5_nm_line": {"range_across_methods_as_percent_of_their_mean": 23.0, "over_copper's_in_the_same_functional": {"r²SCAN": 1.7, "PBEsol": 1.5, "RPBE": 1.77, "r²SCAN with spin–orbit coupling": 1.75}}, "run_times": ["r²SCAN relaxation of the crystal, with a search for lower electronic states, in the DFT code (1 atoms): 131 s on 32 vCPUs (Intel Xeon).", "PBEsol relaxation of the crystal, with a search for lower electronic states, in the DFT code (1 atoms): 42 s on 32 vCPUs (AMD EPYC).", "RPBE relaxation of the crystal, with a search for lower electronic states, in the DFT code (1 atoms): 56 s on 32 vCPUs (AMD EPYC).", "r²SCAN phonons and phonon-limited resistivity, in the DFT code (1 atoms): 169 s on 32 vCPUs (AMD EPYC).", "PBEsol phonons and phonon-limited resistivity, in the DFT code (1 atoms): 128 s on 32 vCPUs (AMD EPYC).", "RPBE phonons and phonon-limited resistivity, in the DFT code (1 atoms): 439 s on 32 vCPUs (Intel Xeon).", "r²SCAN with spin–orbit coupling phonons and phonon-limited resistivity, in the DFT code (1 atoms): 480 s on 32 vCPUs (AMD EPYC)."]}